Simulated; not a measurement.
{"material": "amorphous La₂Si₂O₇", "defect": "interstitial K", "method": "These results are calculated by density functional theory, in the hybrid HSE06 unless a key names another functional. The film is modelled by 6 periodic cells, with no surface, which were chosen from 8 for a low energy, a wide gap and few dangling bonds. First the learned potential PET-MAD-S 1.6 quenched them from the melt at about 70 K/ps, with springs to keep hot anions from pairing. r²SCAN then aged each by keeping whichever of over 100 local disturbances lowered it, and r²SCAN+rVV10 relaxed it to zero stress. Plain r²SCAN then relaxed its atoms once more. Each site is a random hollow of a cell. The film only relaxes about the defect, and isn't melted or annealed with it, so an impurity that was there during growth may be bonded otherwise. The search can move the defect by a bond or more, and to another place at each charge. Our plane-wave PAW DFT code relaxed each charge at fixed volume and spin, first in r²SCAN (500 eV) from distorted starts and from the neighbouring charges' structures, and then in HSE06 (450 eV) from the best of those, at Γ. Spin–orbit coupling and zero-point motion are left out. Charged cells have Kumagai and Oba's correction, and vertical levels that of Gake et al., both in our own code, with the film's dielectric constants from perturbation theory in r²SCAN, at Γ in one to three of its cells.", "known_error": "In our tests, mostly on vacancies, H and main-group guests in oxides and nitrides, a site's thermodynamic level in HSE06 moved by 0.05 eV in VASP at the same structures (root mean square), by 0.2 in a cell four times as large, and by 0.2 with 60% more starts, which moved a mean of six sites by 0.1. Most hardly moved, and a few by 1 eV or more. Those starts moved HSE06's vertical levels by 0.4 eV, and formation energies in both HSE06 and r²SCAN by 0.2, apart from two sites in Si₃N₄. Where we compared them, HSE06's gaps of such cells lay from about 1.5 eV under measured ones (SiO₂ and AlN) to about 1 over (Nb₂O₅), so whether a level near an edge is in a real film's gap isn't settled.", "check_against_measurements": "In HSE06, eleven vertical levels in amorphous oxides were 0.9 eV from measured absorption, photoemission and detrapping energies (root mean square), which misses our bar of 0.6, though an absorption also has the attraction that these leave out. The error in a change was 1.2 eV, against 2.1 for predicting none. HSE06's thermodynamic levels in two silicate glasses failed against redox potentials in melts: under 80% of pairs were in order, and changes were worse than predicting none. A melt compensates each charge and these cells don't, and the errors follow the defect's charge, by about 1 eV for each unit.", "definitions": "A level is the Fermi level at which two relaxed charges are equal in energy, whatever barrier lies between them. A vertical level keeps the atoms of its first charge, and has no attraction between electron and hole. Each method's edges are its own highest filled and lowest empty levels of the same cell with nothing added. They can be tail states, and they and the film's own traps can lie on the miscoordinated atoms that a fast quench leaves. U is the level at which a charge gains an electron less that at which it loses one. It is given only at sites where every carrier is on or beside the defect, and the spin on the K changes in both steps with no bond between anions made or broken, so its mean needn't be the difference of the mean levels. A carrier counts as spread if under about half of it lies in a sphere of 15 atoms' volume. So small a cell can't hold a shallow, hydrogen-like state. A state with no unpaired electron is spin-restricted. Each method has its own state of each charge, which is the lowest that it found, except that one with a spread carrier has to be 0.7 eV lower to count, and one with a carrier trapped elsewhere 0.5 eV. Charges that weren't tried can be lower, as the film itself can trap further carriers. A bond is any contact within 0.45 Å of the covalent radii's sum that no third atom bridges at over 80°. Formation energies have the Fermi level at the method's own valence edge, and exchange atoms with bcc K. They leave out what the glass itself gained, where undoing the defect shows a gain. If the K held all the change, its formal valence would be the charge.", "charges_tried": ["+1", "0"], "sites": 6, "levels": [{"charges": "+1/0", "above_valence_edge_in_hse06_ev": {"mean": 4.95, "standard_deviation": 0.29, "sites": 6}, "below_conduction_edge_in_hse06_ev": {"mean": 0.88, "standard_deviation": 0.09, "sites": 6}, "above_valence_edge_by_site_in_hse06_ev": [5.44, 4.99, 5.03, 4.88, 4.55, 4.82], "above_valence_edge_in_r2scan_ev": {"mean": 4.1, "standard_deviation": 0.27, "sites": 6}, "notes_on_hse06": ["At all 6 sites a carrier lies mainly on the film's atoms beyond the defect's first neighbours at charge 0, in a trap that the film has anyway or that the defect made."]}], "states_in_hse06": [{"charge": "+1", "sites_where_it_is_the_lowest_of_the_charges_tried_somewhere_in_the_gap": 6, "sites_by_unpaired_electrons": {"0": 6}, "bonds_of_the_added_K": {"O": {"mean_number": 7.7, "mean_length_angstrom": 2.74}, "La": {"mean_number": 0.2, "mean_length_angstrom": 3.25}}, "formation_energy_in_r2scan_ev": {"mean": -3.48, "standard_deviation": 0.52, "sites": 6}}, {"charge": "0", "sites_by_where_its_carriers_lie": {"some trapped elsewhere in the film": 6}, "sites_where_it_is_the_lowest_of_the_charges_tried_somewhere_in_the_gap": 6, "sites_by_unpaired_electrons": {"1": 6}, "sites_by_element_with_most_spin": {"La": 6}, "spin_on_the_added_K_where_the_state_has_unpaired_electrons": {"mean": 0.0, "standard_deviation": 0.01, "sites": 6}, "bonds_of_the_added_K": {"O": {"mean_number": 7.7, "mean_length_angstrom": 2.74}, "La": {"mean_number": 0.2, "mean_length_angstrom": 3.27}}, "formation_energy_in_r2scan_ev": {"mean": 0.62, "standard_deviation": 0.48, "sites": 6}}], "film": {"cells": 6, "atoms_in_a_cell": {"La": 20, "O": 70, "Si": 20}, "atoms_of_all_its_cells_by_number_of_bonds_in_r2scan": {"La": {"6": 12, "7": 42, "8": 59, "9": 7}, "O": {"2": 26, "3": 247, "4": 147}, "Si": {"4": 120}}, "density_in_r2scan_rvv10_g_per_cm3": 4.7, "static_dielectric_constant_in_r2scan": 13.55, "electronic_dielectric_constant_in_r2scan": 3.26, "gap_in_hse06_ev": 5.83, "gap_in_r2scan_ev": 4.61, "cells_found_to_trap_one_hole_stably_with_nothing_added_in_hse06": "6 of 6", "level_of_that_hole_above_valence_edge_in_hse06_ev": {"mean": 1.02, "standard_deviation": 0.19, "sites": 6}, "cells_found_to_trap_one_electron_stably_with_nothing_added_in_hse06": "6 of 6", "level_of_that_electron_above_valence_edge_in_hse06_ev": {"mean": 5.15, "standard_deviation": 0.28, "sites": 6}}, "run_times": ["a batch of r²SCAN relaxations in our DFT code, 52 runs (110 to 111 atoms): 13 to 942 s each on 16 vCPUs (AMD EPYC).", "a batch of HSE06 relaxations in our DFT code, 25 runs (110 to 111 atoms): 45 to 460 s each on 16 vCPUs (AMD EPYC)."]}